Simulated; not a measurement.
{"formula": "Ca3MnI8", "space_group": "R-3m", "property": "magnetic ordering temperature, exchange couplings and magnons", "method": {"name": "r²SCAN+U+rVV10 (U = 1.7 eV on Mn) fit to collinear orders' energies, with a classical Monte Carlo", "program": "The DFT code and UppASD 6.0.2", "known_error": "On oxides and fluorides with a U it was mostly too low, and came within a quarter of the measured ordering temperature for 7 of 9 in our first test but only 1 of 11 in a second, where it gave 0.1 to 2 times the measured one, and it was far too high for a ferromagnetic iodide."}, "notes": ["The couplings are from the energies of collinear orders, with the relaxed crystal held. 6 runs were made, in cells of up to 24 atoms. The k-meshes have 12 to 15 points.", "The Curie–Weiss temperature is much rougher than an ordering temperature, and can have the wrong sign where couplings compete.", "A coupling's neighbours are the number of such pairs that an atom of its first site has, on average.", "With the same couplings, quantum spins S would have mean-field and Curie–Weiss temperatures (S + 1)/S times as large as these classical ones.", "With a U the couplings and magnons may still be too strong. Classical spins order too low, which can hide that in the temperature.", "The values leave out spin–orbit coupling.", "The remaining notes are on the crystal's structure and ground state.", "In our tests on five chlorides and bromides, the gap in r²SCAN with a U was up to 1.5 eV too narrow.", "With spin–orbit coupling a gap in r²SCAN+U+rVV10 is usually too narrow, so it needn't be nearer the real one than the gap without.", "r²SCAN+U+rVV10 can choose the wrong magnetic order, or give one to a crystal that really has none."], "caution": "Some of these results are doubtful; see the notes after them.", "structure": {"cell": {"a": 8.782, "c": 20.956}, "sites": [["Ca", "9d", 0.5, 0, 0.5], ["Mn", "3b", 0, 0, 0.5], ["I", "6c", 0, 0, 0.252], ["I", "18h", 0.1581, 0.8419, 0.5824]], "relaxed_in": "r²SCAN+U+rVV10 (U = 1.7 eV on Mn)", "starting_structure": "a calculated one from the Alexandria database"}, "values": {"neel_temperature_K": null, "mean_field_temperature_K": 1.9, "curie_weiss_temperature_K": -5.6, "model_keeps_the_order": true, "magnon_bandwidth_meV": 0.39, "mean_spins_with_what_they_induce_μB": {"Mn": 5.0}, "chief_couplings": [{"pair": "Mn–Mn", "distance_Å": 8.63, "neighbours": 6, "spins": "67% opposed", "J_meV": -0.12}, {"pair": "Mn–Mn", "distance_Å": 8.78, "neighbours": 6, "spins": "67% opposed", "J_meV": -0.13}]}, "ground_state": {"method": "r²SCAN+U+rVV10", "program": "dft", "energy_above_hull_meV_per_atom": 12, "magnetic_order": "antiferromagnetic"}, "notes_on_the_results": {"notes": ["They are fitted to E = −Σ J e·e over pairs of unit vectors, so a positive J favours parallel spins. There are 2 couplings, out to 8.8 Å, which take in those of longer bonds. The fit misses the energies by 0.00 meV per spin, where those energies span 0.97 meV per spin.", "All of one atom's couplings add up to: Mn +0.49 meV. In such a sum each counts as positive where it favours this order. In the model, parallel spins lie 0.97 meV per spin above this order, with the structure held.", "Cooled in UppASD, the model ends in a spiral or canted state, under 0.01 meV per spin below this order. That gain is only 0.2% of the cooled state's energy. In that state the Mn–Mn pairs at 8.78 Å that are parallel in this order have a mean cosine of +0.81, and the Mn–Mn pairs at 8.78 Å that are opposed in this order have a mean cosine of −0.94. That is so near to this order that it counts as the same.", "In a classical Monte Carlo (UppASD) it orders at 0.69 K, against 1.9 K in mean field. Many other orders have almost the same energy, and the order in which the simulated sample began may only be frozen in, so the Monte Carlo's figure is an upper bound.", "The magnons are from linear spin-wave theory without anisotropy, and long waves travel at 0.36 km/s in the fastest direction. The long waves' speed in the slowest direction couldn't be settled. But the long waves depend too much on distant couplings for that to be given as a value.", "The remaining notes are on the crystal's structure and ground state.", "The crystal's relaxation began in space group C2/m with 12 atoms in the primitive cell, and ended within 0.03 Å of the higher symmetry of space group R-3m.", "The spins lie 8.6 Å or more apart and hardly couple, so they would be paramagnetic at all but the lowest temperatures.", "The ground state's band edges weren't searched for again with spin–orbit coupling, so its gap with that may be too wide."]}, "run_times": {"this_property": ["r²SCAN+U+rVV10 single point, 6 runs (24 atoms, spin-polarised): from 11 s to 28 s (both of those: 12 k-points) on 16 vCPUs (Intel Xeon), summing to 2.1 min.", "UppASD, classical Heisenberg Monte Carlo temperature scan with the model's ground state and spin waves (2 spins and 12 couplings per cell, supercells of some thousands of spins): 62 s on 16 vCPUs (AMD EPYC).", "Together these used 50 vCPU-minutes."]}}